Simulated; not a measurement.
{"formula": "NaBiCl4", "space_group": "C2/c", "property": "orbital make-up of the electronic states", "method": {"name": "r²SCAN+rVV10, with Löwdin's projections of the states", "program": "our DFT code", "known_error": "In our tests on 61 crystals, our DFT code and VASP agreed within 0.05 eV on a centre and 1 point on a share nine times in ten, but another choice of orbitals often changes a share by 10 to 60% of itself, and typically moves a centre by 0.1 eV, or by 0.3 for an early metal's d and 0.7 for a metal's p."}, "notes": ["Our DFT code projects the states on free atoms' orbitals, made orthogonal by Löwdin's method, and our own script averages over energy, so counts and shares are approximate.", "A shell's centre is the mean energy of the middle 80% of its filled states, over all its element's atoms, and its marks are the means around their 10% and 90% points. Its count includes its share of the bonds, so a formally empty shell has one too.", "Energies are from the valence-band top, and states are counted down to −17 eV. A shell may have gaps between its marks, so its centre is a mean and needn't be a level. Weight in a distant band can pull a mark far out, and the centre too.", "The shares of the highest filled and the lowest empty state are means over any states that are degenerate with them. Those within 0.3 eV can differ, since a flatter band nearby can outweigh that state.", "The rest of the states lies in shells that aren't named, such as most elements' outer s, or in no orbital, as between the atoms. Most metals' empty p shells aren't projected on, so their neighbours' counts and shares take in part of that weight.", "These states are calculated without spin–orbit coupling, which would split Bi 6p.", "The remaining notes are on the crystal's structure and ground state.", "Without spin–orbit coupling, the gap in r²SCAN+rVV10 of a compound of Pb, Bi or Po can be far wider than the real one, as it is in PbTe and Bi₂Te₃.", "With spin–orbit coupling a gap in r²SCAN+rVV10 is usually too narrow, so it needn't be nearer the real one than the gap without."], "caution": "The crystal's structure or ground state is in some doubt; see the notes after the results.", "values": {"filled_shells": {"Bi 6s": {"electrons_per_atom": 2.0, "centre_eV": -8.67, "lower_mark_eV": -12.8, "upper_mark_eV": -1.3}, "Bi 6p": {"electrons_per_atom": 1.8, "centre_eV": null, "lower_mark_eV": null, "upper_mark_eV": -2.5}, "Cl 3p": {"electrons_per_atom": 5.5, "centre_eV": -1.52, "lower_mark_eV": -3.1, "upper_mark_eV": -0.6}}, "shares_within_0.3_eV_of_the_valence_band_top_percent": {"Cl 3p": 83, "Bi 6s": 14, "Bi 6p": 1, "the rest": 1}, "shares_within_0.3_eV_of_the_conduction_band_bottom_percent": {"Bi 6p": 65, "Cl 3p": 23, "the rest": 11}, "shares_of_the_highest_filled_state_percent": {"Cl 3p": 85, "Bi 6s": 14, "Bi 6p": 1, "the rest": 1}, "shares_of_the_lowest_empty_state_percent": {"Bi 6p": 68, "Cl 3p": 21, "the rest": 11}}, "structure": {"cell": {"a": 7.642, "b": 16.182, "c": 6.998, "beta": 124.63}, "sites": [["Na", "4e", 0, 0.0623, 0.25], ["Bi", "4e", 0, 0.8209, 0.25], ["Cl", "8f", 0.2337, 0.0666, 0.7352], ["Cl", "8f", 0.2361, 0.187, 0.2228]], "relaxed_in": "r²SCAN+rVV10", "starting_structure": "a calculated one from the Alexandria database"}, "ground_state": {"method": "r²SCAN+rVV10", "program": "our DFT code", "energy_above_hull_meV_per_atom": 24, "magnetic_order": "none"}, "notes_on_the_results": {"notes": ["Part of Bi 6p lies far down, among the s bands, which pull its lower mark down to −13.9 eV, and can pull its centre too, which comes out at −4.36 eV, so neither is given as a value.", "The remaining notes are on the crystal's structure and ground state.", "The crystal lies 24 meV per atom above another structure of this formula, one from our own calculations in space group P-1."]}, "run_times": {"this_property": ["Our DFT code, r²SCAN+rVV10 single point with density of states (12 atoms, 5×5×5 k-mesh, 10×10×10 k-mesh for the density of states): 40 s on 16 vCPUs (Intel Xeon)."]}}